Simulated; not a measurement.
{"property": "XPS core-level shifts at a defect", "host": "4H-SiC", "formula": "SiC", "space_group": "P6_3mc", "defect": "Sc on a site of Si next to an interstitial C", "symbol": "Sc_Si–C_i(-1)", "charge": -1, "series": ["Core-level shifts of Sc in 4H-SiC", "Core-level shifts of the host's atoms around a guest on a site of Si next to an interstitial C in 4H-SiC"], "method": "Every value is calculated by DFT, and not measured, in the plane-wave PAW program VASP 6.6.1. The cell has 160 sites, on a lattice from r²SCAN in our DFT code, with one mean-value k-point, a cutoff of 410 eV and the PAW files C, Sc_sv and Si_GW. The start is the lowest state of this charge in an earlier search of many sites, shapes and spins, in r²SCAN and HSE06. Its relaxation is in the meta-GGA r²SCAN, as a closed shell. That state's bonds, charges and core levels are used to choose at most three atoms, within 5.5 Å of the defect. On that structure, r²SCAN, the screened hybrid HSE06 and the GGA PBEsol give each one's binding energy as the difference of two total energies (ΔSCF), without and with a whole core hole. Its electron leaves the cell, the valence electrons relax, and the atoms and the other core electrons are held. The hole has no spin, and there is no spin–orbit coupling. Such an energy holds a constant of the PAW file, so only its shift is given, from a reference in the same supercell. Our own code aligns each cell with the perfect one by its far atoms' core levels, and takes out the potential of a charged defect's images, as Kumagai and Oba's point charges (Phys. Rev. B 89, 195205) in the crystal's calculated static permittivity. Bader charges are from critic2, with the smooth valence density summed in the whole density's basins, so they can differ from all-electron ones. The warm-ups start from neutral atoms' density, which in a charged cell draws a harmless warning from VASP's mixer (BRMIX).", "definitions": "A positive shift is to a higher binding energy. It's that between two peaks of one sample, with one Fermi level, in the limit of few defects. A defect that moves the Fermi level also moves all the peaks together, which isn't counted. A charged defect's own potential is counted, with no screening by free carriers or by a nearby defect of the other sign. The initial-state part is from the Kohn–Sham core level in the ground state, and the screening part is the rest, which is negative where the electrons screen the hole better than at the reference. The final state is the one that an SCF with a closed shell reached, and there are no satellites, widths or intensities. Few atoms lie beside a dilute defect, so a shift doesn't show that its peak could be seen. A small v is a vacancy.", "lab_check": "This method missed its lab check, whose mark was a mean miss of 25%. On 36 shifts of a host's atom with one or two known bonds changed, r²SCAN's mean miss was 0.63 eV, or 56% of the measured shifts' mean size (59% in HSE06 and 52% in PBEsol). Of the 34 that were measured at 0.3 eV or more, it gave 33 the right sign and 1 almost no shift, but it gave the smaller shift of Si–H in silicon the wrong sign. All are lines of O, C, Si, Ge or As, so no metal's line was checked, and none was measured at a lone defect in a bulk crystal. They are of the same bond at a surface, at an interface or in a film, where its strain, screening and charge differ. Our shift was too large in 13 of the 14 where our defect was charged (mostly O–H), and too small in 15 of the 22 where it was neutral. On 6 shifts between two forms of a guest, mostly in heavily doped or implanted samples, r²SCAN's mean miss was 2.55 eV (89%), with every sign right. Most of that miss is from two shifts in SiO₂ between forms of opposite charge, which it made about 2.5 times too large.", "known_error": "In our tests in r²SCAN, a cell about twice as large moved 35 shifts at 16 charged defects by a mean 0.02 eV (1.5% of their mean size) and at most 0.08, and 12 shifts at 6 neutral ones by a mean 0.04 eV (6%) and at most 0.15, at a deep defect in silicon. A cutoff of 600 eV with harder PAW files for the light elements moved 20 shifts by a mean 0.01 eV (0.7%). Like atoms' core levels in the perfect cells differ by up to 0.04 eV, and mostly by under 0.01, so a shift of under 0.1 eV means little. Searching 61 defects again, with three times the random moves, found a lower state at 7 of their 183 stable charges (4%).", "lines": [{"line": "Sc 2p", "atom": "Sc2", "which": "the defect's own Sc", "neighbours_in_r²SCAN": "6 C at 2.10 to 2.72 Å", "Bader_charge_in_r²SCAN_e": 1.64, "against": "the line of Sc_Si(-1) in the same crystal", "shift_eV": {"r²SCAN": -0.97, "HSE06": -1.02, "PBEsol": -0.9}, "agreement_between_methods": "The three methods agree on the sign. They span 0.12 eV, or 12% of their mean size.", "parts_in_r²SCAN_eV": {"initial_state": -0.85, "screening": -0.12}, "alignment_and_images_included_in_r²SCAN_eV": 0.03, "reference_sites_in_r²SCAN": [{"neighbours": "4 C at 2.11 to 2.14 Å", "Bader_charge_e": 1.7}]}, {"line": "C 1s", "atom": "C1", "which": "part of the defect itself, on no site of C's own or sharing one", "neighbours_in_r²SCAN": "1 C at 1.35 Å, 1 Si at 1.72 Å and 1 Sc at 2.10 Å", "Bader_charge_in_r²SCAN_e": -1.22, "against": "the mean line of C's sites in the perfect crystal", "note": "With the hole the lowest empty level lies only 0.13 eV in r²SCAN and 0.08 eV in PBEsol above the highest filled one, at this k-point. So some charge may have fallen towards that hole, or another final state may lie close by, and this shift is less sure.", "shift_eV": {"r²SCAN": -0.38, "HSE06": -0.12, "PBEsol": -0.45}, "agreement_between_methods": "The three methods agree on the sign. They span 0.33 eV, or 104% of their mean size.", "parts_in_r²SCAN_eV": {"initial_state": 0.1, "screening": -0.48}, "alignment_and_images_included_in_r²SCAN_eV": -0.3, "reference_sites_in_r²SCAN": [{"share": 0.5, "neighbours": "4 Si at 1.88 to 1.90 Å", "Bader_charge_e": -2.73, "shift_from_the_mean_eV": -0.03}, {"share": 0.5, "neighbours": "4 Si at 1.89 Å", "Bader_charge_e": -2.73, "shift_from_the_mean_eV": 0.03}]}, {"line": "C 1s", "atom": "C7", "which": "of the C at and around the defect, the one with the largest initial-state shift, which is on or near a site of its own, 2.1 Å from the nearest part of the defect", "neighbours_in_r²SCAN": "3 Si at 1.80 to 1.81 Å and 1 Sc at 2.14 Å", "Bader_charge_in_r²SCAN_e": -2.68, "against": "the line of C on the same kind of site in the perfect crystal", "shift_eV": {"r²SCAN": -1.79, "HSE06": -1.8, "PBEsol": -1.69}, "shift_from_the_mean_line_of_all_its_sites_eV": {"r²SCAN": -1.81, "HSE06": -1.82, "PBEsol": -1.71}, "agreement_between_methods": "The three methods agree on the sign. They span 0.11 eV, or 6% of their mean size.", "parts_in_r²SCAN_eV": {"initial_state": -1.73, "screening": -0.06}, "alignment_and_images_included_in_r²SCAN_eV": -0.29, "reference_sites_in_r²SCAN": [{"is_this_atom's": true, "share": 0.5, "neighbours": "4 Si at 1.88 to 1.90 Å", "Bader_charge_e": -2.73, "shift_from_the_mean_eV": -0.03}, {"share": 0.5, "neighbours": "4 Si at 1.89 Å", "Bader_charge_e": -2.73, "shift_from_the_mean_eV": 0.03}]}], "structure_in_r²SCAN": {"shape": "One Sc lies 0.35 Å from a 4-fold site of Si, with 6 C at 2.10 to 2.72 Å. One C lies 0.88 Å from a 4-fold site of C, with 1 C at 1.35 Å, 1 Si at 1.72 Å and 1 Sc at 2.10 Å. Those two atoms are 2.10 Å apart. Of the host's other atoms, these have drawn apart: Si–C from 1.89 to 2.83 Å. The site of Si that holds Sc is of kind 1 of 2, which has 4 C at 1.88 to 1.89 Å in the perfect crystal. The site of C that holds C and C is of kind 2 of 2, which has 4 Si at 1.89 Å in the perfect crystal.", "largest_force_eV_per_Å": 0.03, "triplet_above_the_closed_shell_at_this_structure_and_k_point_eV": 0.5, "nearest_and_most_shifted_atoms": {"columns": "atom, x, y and z (Å from the defect's middle), Bader charge (e), and initial-state shift (eV; C 1s, Sc 2p and Si 2p) from its own site in the perfect crystal, or for one of the defect's own atoms from its reference", "rows": ["C1 0.374 0.214 0.960 -1.22 +0.10", "Sc2 -0.374 -0.214 -0.960 +1.64 -0.85", "C3 -0.787 -0.454 1.157 -1.48 -0.92", "Si4 1.548 0.892 2.020 +2.73 -0.87", "C5 -0.346 1.872 -1.336 -2.64 -1.49", "C6 1.447 -1.233 -1.336 -2.64 -1.49", "C7 -2.194 -1.264 -1.377 -2.68 -1.73", "C8 1.272 2.598 1.293 -2.71 -0.32", "C9 2.890 -0.195 1.294 -2.71 -0.32", "Si10 -0.429 -2.076 1.913 +2.74 -0.25", "Si11 -2.014 0.664 1.913 +2.74 -0.25", "C12 -0.349 -0.199 -3.679 -2.70 +0.04", "Si13 -1.974 -1.136 -3.158 +2.73 -0.66", "Si14 -0.344 1.659 -3.143 +2.73 -0.53", "Si15 1.264 -1.125 -3.143 +2.73 -0.52", "Si16 2.760 -0.207 -0.608 +2.76 -0.51", "Si17 -1.942 -2.890 -0.630 +2.75 -0.60", "Si18 -3.478 -0.236 -0.632 +2.75 -0.60"]}, "references": {"Sc_Si(-1)": "One Sc lies on a 4-fold site of Si, with 4 C at 2.11 to 2.14 Å. The site of Si that holds Sc is of kind 1 of 2, which has 4 C at 1.88 to 1.89 Å in the perfect crystal."}, "primitive_cell_Å": ["3.0779 0.0000 0.0000", "-1.5390 2.6655 0.0000", "0.0000 0.0000 10.0772"], "supercell_matrix": [[0, 4, 0], [2, -1, -1], [-5, -2, 0]], "nearest_image_Å": 12.3}, "run_times": ["r²SCAN relaxation in VASP, with core levels and a triplet's single point, 2 runs (160 to 161 atoms): 446 to 533 s each on 16 vCPUs (AMD EPYC, Intel Xeon).", "r²SCAN relaxation of the perfect cell in VASP, with core levels and Bader charges (160 atoms): 369 s on 16 vCPUs (AMD EPYC).", "r²SCAN single point in VASP, and its Bader charges in critic2, 3 runs (160 to 161 atoms): 177 to 228 s each on 16 vCPUs (AMD EPYC, Intel Xeon).", "r²SCAN single points without a core hole and with each, in VASP, from a semilocal warm-up, 3 runs (160 to 161 atoms): 752 to 1,034 s each on 16 vCPUs (AMD EPYC).", "HSE06 single point without a core hole, in VASP, from a semilocal warm-up, 3 runs (160 to 161 atoms): 411 to 651 s each on 16 vCPUs (AMD EPYC, Intel Xeon).", "HSE06 single point with a core hole, in VASP, from a semilocal warm-up, 6 runs (160 to 161 atoms): 430 to 1,258 s each on 16 vCPUs (AMD EPYC).", "PBEsol single points without a core hole and with each, in VASP, from a semilocal warm-up, 3 runs (160 to 161 atoms): 249 to 790 s each on 16 vCPUs (AMD EPYC).", "PBEsol single point without a core hole, in VASP, from a semilocal warm-up (160 atoms): 72 s on 16 vCPUs (AMD EPYC)."]}